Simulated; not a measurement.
{"formula": "BaLaCrO4", "space_group": "I4mm", "property": "magnetocrystalline anisotropy and orbital moments", "method": {"name": "r²SCAN with spin–orbit coupling, in the projected form, by second variation", "program": "dft", "known_error": "On insulators with first-row d³ or high-spin d⁵ ions in our tests, it missed the measured anisotropy by up to 0.35 meV per magnetic atom. On eight of those in the DFT code, second variation missed by up to 0.13 meV, which was half of that crystal's measured value, and gave the wrong sign for one with a tiny anisotropy. r²SCAN has no unique form for spins that can tilt. On 60 random magnets with small cells, in the DFT code but with older PAW data and coarser k-meshes, the spin–orbit part in its multicollinear form, which we trust less, differed from the projected form's by a median of 21%, and had the other sign for 6. In the projected form, second variation came within 10% of self-consistent runs for 56 of the 58 of those that had both."}, "notes": ["In the calculated order, spins are opposed in all of the Cr–Cr pairs at 3.93 Å and in none at 5.56 Å. The real crystal's pattern can be another.", "Spin–orbit coupling is added to the collinear state by second variation. In r²SCAN the spin moments within atomic spheres are Cr ±2.33 μB. This calculation leaves out the U, so its moments and gap differ from the ground state's. Without spin–orbit coupling, and on a rough k-mesh, the gap is about 2.2 eV.", "The anisotropy is for 0 K, and includes the dipolar energy. We haven't tested the orbital moments against measurements.", "The remaining notes are on the crystal's structure and ground state.", "In our tests on oxides, the gap in r²SCAN with a U missed measured ones by 0.5 eV on average, and was about as often too wide as too narrow.", "r²SCAN+U can choose the wrong magnetic order, or give one to a crystal that really has none."], "caution": "Some of these results are doubtful; see the notes after them.", "structure": {"cell": {"a": 3.934, "c": 12.773}, "sites": [["Ba", "2a", 0, 0, 0], ["La", "2a", 0, 0, 0.2829], ["Cr", "2a", 0, 0, 0.645], ["O", "2a", 0, 0, 0.4738], ["O", "2a", 0, 0, 0.8008], ["O", "4b", 0, 0.5, 0.1547]], "relaxed_in": "r²SCAN+U (U = 1 eV on Cr)", "starting_structure": "a calculated one from the Alexandria database"}, "values": {"anisotropy_constant_MJ_per_m3": -0.026, "anisotropy_energy_meV_per_magnetic_atom": -0.016, "easy_plane_at_right_angles_to": "c", "direction_is_clear_of_the_known_error": false, "orbital_moments_μB": {"spins along c": {"Cr": -0.021}, "spins along [1 −1 0]": {"Cr": -0.023}}}, "ground_state": {"method": "r²SCAN+U", "program": "dft", "energy_above_hull_meV_per_atom": 6, "magnetic_order": "antiferromagnetic"}, "notes_on_the_results": {"notes": ["The spins come out lying in the plane at right angles to c. Along c they cost 0.0162 meV per magnetic atom more, so K = −0.0262 MJ/m³. K is less than semilocal functionals usually miss by in an insulator, so which direction is easier isn't settled. The order has less symmetry than the crystal, and this is for the domain whose spins are reversed by the shortest step along [1 −1 1] and kept by that along [111].", "In meV per magnetic atom, the energy along [1 −1 0] less that along c is made of −0.0282 from spin–orbit coupling in second variation and +0.0120 from the dipolar fields between the atoms (without a sample's shape). Half the change in each element's spin–orbit energy is Ba −0.0074, La −0.0085, Cr −0.0150, O +0.0026. That splits what two elements cause together equally between them, and would add up to the first part if second order were exact.", "Orbital moments are means over a site's atoms, projected on orthogonalised (Löwdin) atomic orbitals, in second variation, and positive where parallel to the atom's spin.", "The dipolar part is summed over the spin density of the run without spin–orbit coupling. It leaves out each atom's field on itself, taking an atom to be all the points that lie nearest to it. With touching spheres as the atoms, it would be +0.0152 meV per magnetic atom, in place of +0.0120.", "In its projected form, r²SCAN sees the spin density only along the direction that is being tested, so a tilt of the spins away from that direction has no exchange field.", "The finest k-mesh has 384 points, with a smearing of 0.05 eV. The directions are compared by their free energies at that smearing. The PAW data and the cutoff, of 594 eV, are the defaults of the DFT code."]}, "run_times": {"this_property": ["r²SCAN single point (14 atoms, 48 k-points, spin-polarised): 20 s on 4 vCPUs (Intel Xeon).", "NumPy and SciPy, dipolar sum over the spin density: 7 s on 4 vCPUs (Intel Xeon).", "r²SCAN single point with force-theorem magnetic anisotropy, continued from the converged state, 2 runs (14 atoms, 48 k-points, spin-polarised): 62 s and 3.1 min (384-point k-mesh for the non-self-consistent bands) on 4 vCPUs (Intel Xeon).", "Together these used 19 vCPU-minutes."]}}